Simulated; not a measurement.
{"formula": "CsLaSe4", "space_group": "P4/nbm", "property": "refractive index and optical absorption", "method": {"name": "r²SCAN+rVV10 by independent particles, moved to HSE06's gap, without excitons, local fields, phonons or spin–orbit coupling", "program": "dft", "known_error": "In our tests on 54 crystals with direct gaps over 1.2 eV, it missed the refractive index measured below the gap by 3% on average, while Abbe numbers were about a quarter too high, and absorption near the edge was often only half the measured."}, "notes": ["Local fields, which are strong in a molecule or a molecular ion, would lower the index most along its bonds, and can halve the birefringence. r²SCAN+rVV10 misplaces the f levels of La, so the transitions from or to them are unreliable.", "The onsets share the error of HSE06's gap. In our tests on 150 semiconductors to which it gave 1 to 4 eV, HSE06 missed the measured gap by 0.3 eV on average, and was up to about 1 eV too narrow in ionic ones.", "Coordinates of k are in the reciprocal axes of the conventional cell.", "The remaining notes are on the crystal's structure and ground state.", "The gap in r²SCAN+rVV10 is typically 20 to 30% too narrow, by our tests."], "values": {"refractive_index_at_long_wavelengths": 2.47, "electronic_permittivity": 6.11, "refractive_index_at_589_nm": 2.71, "refractive_index_at_589_nm_by_polarisation": {"across c": 2.88, "along c": 2.33}, "birefringence_at_long_wavelengths": 0.408, "birefringence_at_589_nm": 0.553, "abbe_number": null, "onset_of_direct_absorption_at_1_per_μm_eV": 2.4, "onset_above_band_gap_eV": 0.79, "onset_of_direct_absorption_at_10_per_μm_eV": 2.84, "direct_absorption_at_589_nm_per_μm": 0, "efficiency_of_an_ideal_solar_cell_0.5_μm_thick_by_direct_absorption_percent": 9.1}, "structure": {"origin_choice": 2, "cell": {"a": 6.46, "c": 9.04}, "sites": [["Cs", "2a", 0.25, 0.25, 0], ["La", "2b", 0.25, 0.25, 0.5], ["Se", "8m", 0.119, 0.881, 0.2994]], "relaxed_in": "r²SCAN+rVV10", "starting_structure": "a guess, made by putting other elements into a structure that a learned potential had relaxed, and scaling its cell"}, "ground_state": {"method": "r²SCAN+rVV10", "program": "dft", "energy_above_hull_meV_per_atom": 11, "magnetic_order": "none"}, "notes_on_the_results": {"notes": ["Every transition is moved up by 0.59 eV, which makes the least direct gap 2.27 eV, as in HSE06. The band gap in HSE06 is 1.61 eV, and without phonons nothing is absorbed between the two.", "The transition across r²SCAN+rVV10's least direct gap, at a point near k = (0.27, 0.27, 0.07), is weak: its Kane energy 2|p|²/m is 0.07 eV, as a mean over polarisations (0.11 across c and 0.00 along c). The first transition at that point whose mean Kane energy is 1 eV or more lies 1.58 eV higher.", "Some polarisation reaches 1 per μm at 2.34 eV, and at 2.59 eV all of them do, a spread of 0.24 eV. By axis, it is first reached at 2.34 eV across c and 2.59 eV along c.", "Up to 9 eV, the mean ε₂, smoothed by 0.1 eV, has peaks of 9.7 at 4.4 eV, 6.6 at 5.7 eV and 8.1 at 6.7 eV.", "The mean index rises by 0.2729 from 656 to 486 nm, for an Abbe number of 6.3, which doesn't count, since the crystal absorbs at or near those wavelengths.", "Sunlight (AM1.5G) offers 25.0 mA/cm² above the band gap of 1.61 eV, of which a film 500 nm thick on a mirror, with no reflection at its front, absorbs 7.7 by direct transitions. With only the radiative loss of a perfect absorber with that gap, a film's efficiency would be 9.1%. With so indirect a gap a real film also absorbs with a phonon's help, as silicon does, and could be far more efficient."]}, "run_times": {"this_property": ["HSE06 single point with band energies (12 atoms, 75 k-points, bands at 6 k-points): 54 s on 16 vCPUs (Intel Xeon).", "r²SCAN+rVV10 single point with independent-particle optics (12 atoms, 75 k-points, 174 bands, k·p interpolation between the k-points): 90 s on 4 vCPUs (Intel Xeon).", "r²SCAN+rVV10 single point with independent-particle optics (12 atoms, 75 k-points, 1 k-point for the optics, 48 empty bands): 34 s on 4 vCPUs (Intel Xeon).", "Together these used 23 vCPU-minutes."]}}